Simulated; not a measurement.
{"series": "On chlorinated monoclinic HfO₂(-111), with 9.2 Cl per nm², one Hf atom takes one NH₂ after another", "what_changes": "their number", "about": "These values are gathered from the members' own records, and the series may have further members that aren't given here. A pair of members is compared in the methods that have both. The methods disagree on it if two put it in opposite orders, each by more than any stated margin, and it's otherwise too close to tell if one is within that margin. Signs are counted likewise. A percentage is null where the mean size is within the margin. Agreement between methods doesn't show that they're right.", "quantities": [{"quantity": "the energy to take up the last ligand from its acid, in eV", "methods_and_checks": ["A model of a step in thermal atomic layer etching. Materials and reagents are varied systematically, so this pair needn't be a known or workable etch. Each value is the energy of its equation's right side less the left, so a large positive one is a very unfavourable step. What isn't in square brackets is a gas. Each gas is the one written molecule, though some would condense or form dimers, as those of Al and Ga do strongly. Plane-wave PAW DFT, with no zero-point terms. Learned potentials proposed the structures, r²SCAN+rVV10 converged them, and any other method is a single point on those. RPBE has no dispersion term, so can put a state that dispersion binds, as it does a large adsorbed molecule, far too high. This sort missed our check against the temperatures at which chlorosilanes and TiCl₄ begin to etch fluoride powders, which tests only an order. Over 17 cases, the energy of an atom's whole removal from one flat face in r²SCAN+rVV10 put 28 of 38 like pairs (74%) in the measured order, where the mark was 75% and chance gives 50%. Those cases rest on seven slabs, and no other ligand or sort of surface was tested. With two or more ligands on the atom, one search alone can miss a far lower form. "], "members": [{"member": "1", "note": "[surface] + NH₃ → [Hf with 1 NH₂] + HCl. It starts from a rebuilt surface, 0.76 eV below the prepared one in r²SCAN+rVV10, in which the Hf atom has already come out onto the surface, 3.2 Å from its site, and has 5 Cl and 1 O as neighbours. Some O and Cl have also changed sites. Its own record lists a doubt.", "r²SCAN+rVV10": 0.48, "HSE06-D3(BJ)": 0.5, "rev-vdW-DF2": 0.46, "RPBE": 0.41, "ωB97M-V": 0.45}, {"member": "2", "note": "No reliable value was found."}, {"member": "3", "note": "No reliable value was found."}, {"member": "4", "note": "[Hf with 3 NH₂] + NH₃ → [Hf with 4 NH₂] + HCl. It starts from a rebuilt surface, 0.76 eV below the prepared one in r²SCAN+rVV10, in which the Hf atom has already come out onto the surface, 3.2 Å from its site, and has 5 Cl and 1 O as neighbours. Some O and Cl have also changed sites. With 3 NH₂, 1 of the surface's own O has changed site. That state's energy includes this, on which the methods can differ much. With 3 NH₂, the Hf atom has moved 4.9 Å from its place in the rebuilt surface. With 4 NH₂, 1 of the surface's own O has changed site. That state's energy includes this, on which the methods can differ much. With 4 NH₂, the Hf atom has moved 4.9 Å from its place in the rebuilt surface. Its own record lists a doubt.", "r²SCAN+rVV10": 0.6, "HSE06-D3(BJ)": 0.62, "rev-vdW-DF2": 0.59, "RPBE": 0.63, "ωB97M-V": 0.56}], "agreement": {"margin": 0.03, "all methods but RPBE": {"on_each_member's_sign": {"agree": 2, "disagree": 0}, "on_each_pair's_order": {"agree": 1, "disagree": 0}}, "all methods": {"on_each_member's_sign": {"agree": 2, "disagree": 0}, "on_each_pair's_order": {"agree": 1, "disagree": 0}}, "HSE06-D3(BJ) against r²SCAN+rVV10": {"on_each_member's_sign": {"agree": 2, "disagree": 0}, "on_each_pair's_order": {"agree": 1, "disagree": 0}, "mean_difference": 0.02, "mean_absolute_difference_as_percent_of_the_mean_size": 3.7, "mean_absolute_difference_in_changes_between_members_as_percent_of_their_mean_size": 0.0}, "rev-vdW-DF2 against r²SCAN+rVV10": {"on_each_member's_sign": {"agree": 2, "disagree": 0}, "on_each_pair's_order": {"agree": 1, "disagree": 0}, "mean_difference": -0.015, "mean_absolute_difference_as_percent_of_the_mean_size": 2.8, "mean_absolute_difference_in_changes_between_members_as_percent_of_their_mean_size": 8.3}, "ωB97M-V against r²SCAN+rVV10": {"on_each_member's_sign": {"agree": 2, "disagree": 0}, "on_each_pair's_order": {"agree": 1, "disagree": 0}, "mean_difference": -0.035, "mean_absolute_difference_as_percent_of_the_mean_size": 6.5, "mean_absolute_difference_in_changes_between_members_as_percent_of_their_mean_size": 8.3}, "RPBE against r²SCAN+rVV10": {"on_each_member's_sign": {"agree": 2, "disagree": 0}, "on_each_pair's_order": {"agree": 1, "disagree": 0}, "mean_difference": -0.02, "mean_absolute_difference_as_percent_of_the_mean_size": 9.3, "mean_absolute_difference_in_changes_between_members_as_percent_of_their_mean_size": 83.3}}}, {"quantity": "the energy for the atom to leave with its ligands, in eV", "methods_and_checks": ["A model of a step in thermal atomic layer etching. Materials and reagents are varied systematically, so this pair needn't be a known or workable etch. Each value is the energy of its equation's right side less the left, so a large positive one is a very unfavourable step. What isn't in square brackets is a gas. Each gas is the one written molecule, though some would condense or form dimers, as those of Al and Ga do strongly. Plane-wave PAW DFT, with no zero-point terms. Learned potentials proposed the structures, r²SCAN+rVV10 converged them, and any other method is a single point on those. RPBE has no dispersion term, so can put a state that dispersion binds, as it does a large adsorbed molecule, far too high. This sort missed our check against the temperatures at which chlorosilanes and TiCl₄ begin to etch fluoride powders, which tests only an order. Over 17 cases, the energy of an atom's whole removal from one flat face in r²SCAN+rVV10 put 28 of 38 like pairs (74%) in the measured order, where the mark was 75% and chance gives 50%. Those cases rest on seven slabs, and no other ligand or sort of surface was tested. With two or more ligands on the atom, one search alone can miss a far lower form. "], "members": [{"member": "1", "note": "[Hf with 1 NH₂] → [vacancy] + HfCl₃(NH₂). It starts from a rebuilt surface, 0.76 eV below the prepared one in r²SCAN+rVV10, in which the Hf atom has already come out onto the surface, 3.2 Å from its site, and has 5 Cl and 1 O as neighbours. Some O and Cl have also changed sites. Around the vacancy, 1 of the surface's own O has changed site. That state's energy includes this, on which the methods can differ much. Its own record lists a doubt.", "r²SCAN+rVV10": 2.71, "HSE06-D3(BJ)": 2.94, "rev-vdW-DF2": 2.27, "ωB97M-V": 2.93}, {"member": "2", "note": "No reliable value was found."}, {"member": "3", "note": "[Hf with 3 NH₂] → [vacancy] + HfCl(NH₂)₃. It starts from a rebuilt surface, 0.76 eV below the prepared one in r²SCAN+rVV10, in which the Hf atom has already come out onto the surface, 3.2 Å from its site, and has 5 Cl and 1 O as neighbours. Some O and Cl have also changed sites. With 3 NH₂, 1 of the surface's own O has changed site. That state's energy includes this, on which the methods can differ much. With 3 NH₂, the Hf atom has moved 4.9 Å from its place in the rebuilt surface. Around the vacancy, 1 of the surface's own O has changed site. That state's energy includes this, on which the methods can differ much. Its own record lists a doubt.", "r²SCAN+rVV10": 3.94, "HSE06-D3(BJ)": 4.08, "rev-vdW-DF2": 3.34, "RPBE": 1.39, "ωB97M-V": 4.03}, {"member": "4", "note": "[Hf with 4 NH₂] → [vacancy] + Hf(NH₂)₄. It starts from a rebuilt surface, 0.76 eV below the prepared one in r²SCAN+rVV10, in which the Hf atom has already come out onto the surface, 3.2 Å from its site, and has 5 Cl and 1 O as neighbours. Some O and Cl have also changed sites. With 4 NH₂, 1 of the surface's own O has changed site. That state's energy includes this, on which the methods can differ much. With 4 NH₂, the Hf atom has moved 4.9 Å from its place in the rebuilt surface. Around the vacancy, 1 of the surface's own O has changed site. That state's energy includes this, on which the methods can differ much. Its own record lists a doubt.", "r²SCAN+rVV10": 4.63, "HSE06-D3(BJ)": 4.74, "rev-vdW-DF2": 3.96, "RPBE": 2.0, "ωB97M-V": 4.69}]}, {"quantity": "the energy of the whole removal from this site, in eV", "methods_and_checks": ["A model of a step in thermal atomic layer etching. Materials and reagents are varied systematically, so this pair needn't be a known or workable etch. Each value is the energy of its equation's right side less the left, so a large positive one is a very unfavourable step. What isn't in square brackets is a gas. Each gas is the one written molecule, though some would condense or form dimers, as those of Al and Ga do strongly. Plane-wave PAW DFT, with no zero-point terms. Learned potentials proposed the structures, r²SCAN+rVV10 converged them, and any other method is a single point on those. RPBE has no dispersion term, so can put a state that dispersion binds, as it does a large adsorbed molecule, far too high. This sort missed our check against the temperatures at which chlorosilanes and TiCl₄ begin to etch fluoride powders, which tests only an order. Over 17 cases, the energy of an atom's whole removal from one flat face in r²SCAN+rVV10 put 28 of 38 like pairs (74%) in the measured order, where the mark was 75% and chance gives 50%. Those cases rest on seven slabs, and no other ligand or sort of surface was tested. With two or more ligands on the atom, one search alone can miss a far lower form. "], "members": [{"member": "1", "note": "[surface] + NH₃ → [vacancy] + HfCl₃(NH₂) + HCl. It starts from a rebuilt surface, 0.76 eV below the prepared one in r²SCAN+rVV10, in which the Hf atom has already come out onto the surface, 3.2 Å from its site, and has 5 Cl and 1 O as neighbours. Some O and Cl have also changed sites. Around the vacancy, 1 of the surface's own O has changed site. That state's energy includes this, on which the methods can differ much. Its own record lists a doubt.", "r²SCAN+rVV10": 3.19, "HSE06-D3(BJ)": 3.43, "rev-vdW-DF2": 2.72, "ωB97M-V": 3.38}, {"member": "2", "note": "[surface] + 2 NH₃ → [vacancy] + HfCl₂(NH₂)₂ + 2 HCl. It starts from a rebuilt surface, 0.76 eV below the prepared one in r²SCAN+rVV10, in which the Hf atom has already come out onto the surface, 3.2 Å from its site, and has 5 Cl and 1 O as neighbours. Some O and Cl have also changed sites. Around the vacancy, 1 of the surface's own O has changed site. That state's energy includes this, on which the methods can differ much. Its own record lists a doubt.", "r²SCAN+rVV10": 4.2, "HSE06-D3(BJ)": 4.43, "rev-vdW-DF2": 3.68, "RPBE": 1.9, "ωB97M-V": 4.33}, {"member": "3", "note": "[surface] + 3 NH₃ → [vacancy] + HfCl(NH₂)₃ + 3 HCl. It starts from a rebuilt surface, 0.76 eV below the prepared one in r²SCAN+rVV10, in which the Hf atom has already come out onto the surface, 3.2 Å from its site, and has 5 Cl and 1 O as neighbours. Some O and Cl have also changed sites. Around the vacancy, 1 of the surface's own O has changed site. That state's energy includes this, on which the methods can differ much. Its own record lists a doubt.", "r²SCAN+rVV10": 5.27, "HSE06-D3(BJ)": 5.49, "rev-vdW-DF2": 4.67, "RPBE": 2.91, "ωB97M-V": 5.36}, {"member": "4", "note": "[surface] + 4 NH₃ → [vacancy] + Hf(NH₂)₄ + 4 HCl. It starts from a rebuilt surface, 0.76 eV below the prepared one in r²SCAN+rVV10, in which the Hf atom has already come out onto the surface, 3.2 Å from its site, and has 5 Cl and 1 O as neighbours. Some O and Cl have also changed sites. Around the vacancy, 1 of the surface's own O has changed site. That state's energy includes this, on which the methods can differ much. Its own record lists a doubt.", "r²SCAN+rVV10": 6.55, "HSE06-D3(BJ)": 6.76, "rev-vdW-DF2": 5.88, "RPBE": 4.15, "ωB97M-V": 6.59}]}]}